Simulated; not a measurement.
{"formula": "Mn2HfSe6", "space_group": "C2/m", "property": "magnetic ground state among collinear orders", "method": {"name": "r²SCAN+rVV10", "program": "dft", "known_error": "On insulators without a U in our tests, it told rightly whether a magnet has a net moment or is an antiferromagnet in 124 of 135, missed measured ordered moments by 0.4 μB on average, and gave an order to 9 of 22 that really have none. Its competing phases and elements may have used one too. Put on one zero, their energies agreed within 0.13 meV per atom in nine of ten, but about one magnetic run in fifty ended in another state."}, "notes": ["The moments are spins alone, and a site's is that within a sphere whose radius is about 0.4 of its atom's shortest bond.", "A label such as Se1 counts that element's sites, in the structure's order.", "The values with spin–orbit coupling rest on a further run, with no atom moved and the spins started along c. All the others leave it out."], "caution": "Some of these results are doubtful; see the notes after them.", "structure": {"cell": {"a": 13.764, "b": 3.631, "c": 8.472, "beta": 106.5}, "sites": [["Mn", "4i", 0.332, 0, 0.6701], ["Hf", "2a", 0, 0, 0], ["Se", "4i", 0.1503, 0, 0.521], ["Se", "4i", 0.1987, 0, 0.1457], ["Se", "4i", 0.478, 0, 0.2144]], "relaxed_in": "r²SCAN+rVV10", "starting_structure": "a calculated one from the Alexandria database"}, "values": {"magnetic_order": "antiferromagnetic", "kind_of_order_is_decided_in_this_method": true, "net_moment_μB_per_formula_unit": 0.0, "site_moments_μB": {"Mn": [3.24, -3.24], "Se1": [0.21, -0.21], "Se2": [0.07, -0.07]}, "with_spin_orbit": {"sizes_of_spin_moments_μB": {"Mn": 3.23, "Se": {"from": 0.03, "to": 0.21}}}, "without_it_on_the_same_k_points": {"sizes_of_spin_moments_μB": {"Mn": 3.23, "Se": {"from": 0.03, "to": 0.21}}}, "list_of_orders": [{"order": "the ground state's order (spins opposed in none of the Mn–Mn pairs at 3.60 Å, none at 6.09 Å and all at 6.18 Å)", "energy_meV_per_magnetic_atom": -7.3}, {"order": "spins opposed in none of the Mn–Mn pairs at 3.60 Å, all at 6.09 Å and all at 6.18 Å", "energy_meV_per_magnetic_atom": -3.8}, {"order": "parallel spins", "energy_meV_per_magnetic_atom": 0}, {"order": "spins opposed in none of the Mn–Mn pairs at 3.60 Å, all at 6.09 Å and none at 6.18 Å", "energy_meV_per_magnetic_atom": 5.2}, {"order": "spins opposed in all of the Mn–Mn pairs at 3.60 Å, all at 6.09 Å and all at 6.18 Å", "energy_meV_per_magnetic_atom": 36}]}, "ground_state": {"method": "r²SCAN+rVV10", "program": "dft", "energy_above_hull_meV_per_atom": 26}, "notes_on_the_results": {"notes": ["By their coarse meshes of k-points, the list's energies can be several meV off.", "Spins are parallel out to 6.10 Å, and opposed in all of the Mn–Mn pairs at 6.16 Å and in none at 6.27 Å. The spins form (001) layers 2.8 to 5.4 Å apart, two up and two down.", "This is the lowest state found from 18 collinear starts. The list's distances and energies, per Mn, are from rougher runs with fewer k-points, on the structure relaxed from parallel spins. With the two compared states relaxed and with the full k-points, this state lies 7.6 meV per Mn below parallel spins. The list leaves out further states, from +14.4 up.", "The ground state's band edges weren't searched for again with spin–orbit coupling, so its gap with that may be too wide.", "Calculated moments can open a gap as narrow as this crystal's in one that is really a metal, as r²SCAN's do in TaSe₂, though a real gap may also be wider."]}}